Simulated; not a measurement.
{"formula": "Sc2Zr2Co3", "space_group": "I2_13", "property": "electric field gradients and quadrupole couplings", "method": {"name": "r²SCAN", "program": "dft", "known_error": "In our tests on 74 crystals, none a known magnet or with a U, 83 quadrupole couplings lay typically 10% from the measured ones, but small ones can be far off, and in four salts with nearly degenerate d orbitals Fe's Mössbauer splittings were mostly 1.6 to 3 times too large."}, "notes": ["The gradients are for atoms at rest. Vzz is the tensor's principal value of largest size. A coupling is the size of eQVzz/h, for the isotope's tabulated quadrupole moment Q (Stone, IAEA, INDC(NDS)-0833, 2021).", "The remaining notes are on the crystal's structure and ground state.", "r²SCAN puts the magnetic metals Cr, Fe and Co too low in energy beside many of their compounds, so one that has been made can seem unstable, most of all where that element is among its competing phases."], "caution": "Some of these results are doubtful; see the notes after them.", "values": {"sites": {"Sc": {"Vzz_1e21_V_per_m2": -1.03, "asymmetry": 0.06, "Vzz_axis": "along ⟨111⟩", "isotope": "45Sc", "quadrupole_coupling_size_MHz": 5.5, "highest_NQR_line_MHz": 1.18}, "Zr": {"Vzz_1e21_V_per_m2": 3.68, "asymmetry": 0.13, "isotope": "91Zr", "quadrupole_coupling_size_MHz": 15.7, "highest_NQR_line_MHz": 4.69}, "Co": {"Vzz_1e21_V_per_m2": -3.97, "asymmetry": 0.51, "isotope": "59Co", "quadrupole_coupling_size_MHz": 40.3, "highest_NQR_line_MHz": 8.4}}}, "structure": {"cell": {"a": 7.842}, "sites": [["Sc", "8a", 0.3126, 0.3126, 0.3126], ["Zr", "8a", 0.0406, 0.0406, 0.0406], ["Co", "12b", 0.2991, 0, 0.25]], "relaxed_in": "r²SCAN", "starting_structure": "a calculated one from the Alexandria database"}, "ground_state": {"method": "r²SCAN", "program": "dft", "energy_above_hull_meV_per_atom": 193, "magnetic_order": "antiferromagnetic", "kind_of_order_is_decided_in_this_method": false}, "notes_on_the_results": {"notes": ["Among the atoms of Sc, Vzz lies along 4 different directions.", "At Zr and Co, a coarser mesh of k-points may change the gradient by up to a quarter, or by 0.04 × 10²¹ V/m² where it is small.", "The gradients are those of the magnetic state, whose order, uneven filling of the orbitals or slight distortion can give a site a gradient or an asymmetry that the structure's symmetry forbids. Where it makes a site's atoms differ, the largest is given. Vzz runs from +2.74 to +3.68 at Zr and from −3.97 to −3.40 at Co. An NQR line leaves out the hyperfine field of that order, which would split it.", "The remaining notes are on the crystal's structure and ground state.", "The magnetic order is undecided, since the lowest states are too close to rank with confidence. DFT often gives a metal weak moments that the real one lacks, so this one's may not be real.", "In its magnetic order, a distortion strains the crystal by up to 0.4% and shifts atoms by up to 0.03 Å, which is averaged out in the structure that is given."]}, "run_times": {"this_property": ["r²SCAN single point with electric field gradients, 2 runs (28 atoms, spin-polarised): 30 min (108 k-points) and 86 min (224 k-points) on 16 vCPUs (Intel Xeon)."]}}